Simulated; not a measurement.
{"formula": "MoSCl", "space_group": "F-43m", "property": "effective masses", "method": {"name": "r²SCAN without spin–orbit coupling or phonons, as the bare bands' conductivity masses, averaged over each edge's carriers at 300 K", "program": "The DFT code and BoltzTraP2 26.3.1", "known_error": "We have no test on bands as narrow as its holes', whose masses depend strongly on the functional, and whose real carriers often hop as small polarons, while in our tests the electrons' masses of 12 semiconductors were 8% off HSE06's."}, "notes": ["The distance to the next band is the least at one k-point, among the states within 0.1 eV of the edge.", "Spin–orbit coupling splits a degenerate valence top, and in our tests on nine cubic crystals made the holes' density-of-states mass 1.8 times lighter."], "values": {"electron_mass_mₑ": 0.9, "electron_density_of_states_mass_mₑ": 1.8, "effective_density_of_conduction_states_at_300_K_per_cm3": 6.2e+19, "conduction_bottom_at": "X", "distance_to_the_next_conduction_band_eV": 0.76, "hole_mass_mₑ": 9.9, "hole_density_of_states_mass_mₑ": 27, "effective_density_of_valence_states_at_300_K_per_cm3": 3.6e+21, "valence_top_at": "X", "distance_to_the_next_valence_band_eV": 0.0}, "structure": {"cell": {"a": 9.759}, "sites": [["Mo", "16e", 0.1005, 0.1005, 0.1005], ["S", "16e", 0.8662, 0.8662, 0.8662], ["Cl", "16e", 0.3684, 0.3684, 0.3684]], "relaxed_in": "r²SCAN", "starting_structure": "a calculated one from the Materials Project"}, "ground_state": {"method": "r²SCAN", "program": "dft", "energy_above_hull_meV_per_atom": 0, "magnetic_order": "none"}, "notes_on_the_results": {"notes": ["Two bands meet at the valence top, to within 5 meV.", "The remaining notes are on the crystal's structure and ground state.", "At its size, the gap in r²SCAN is typically 20 to 40% too narrow, by our tests, and can be under half the real one."]}, "run_times": {"this_property": ["r²SCAN single point with band energies, 2 runs (12 atoms, 4×4×4 k-mesh): 6 s (bands at 8 k-points) and 8 s (bands at 16 k-points) on 4 vCPUs (AMD EPYC).", "r²SCAN single point with band energies, 4 runs (12 atoms, 4×4×4 k-mesh): from 7 s (bands at 84 k-points) to 17 s (bands at 320 k-points) on 16 vCPUs (AMD EPYC), summing to 45 s.", "BoltzTraP2, band interpolation and Boltzmann transport (12 atoms, 4 bands, 178 irreducible k-points): 7 s on 4 vCPUs (Intel Xeon).", "Together these used 13 vCPU-minutes."]}}